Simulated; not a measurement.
{"formula": "Na4Zn2SnGe", "space_group": "Amm2", "property": "band gap", "method": {"name": "HSE06, without phonons or spin–orbit coupling, but for the values that name the coupling", "program": "dft", "known_error": "In our tests HSE06 closed several narrow gaps, of up to 0.3 eV, and an optical one of 0.75 eV. A zero can also be false where the real crystal has a lower symmetry."}, "values": {"band_gap_eV": 0.0, "band_gap_with_spin_orbit_eV": 0.0}, "structure": {"cell": {"a": 5.533, "b": 9.372, "c": 7.626}, "sites": [["Na", "4d", 0, 0.1715, 0], ["Na", "4e", 0.5, 0.1792, 0.2872], ["Zn", "4c", 0.2555, 0, 0.6606], ["Sn", "2a", 0, 0, 0.3765], ["Ge", "2b", 0.5, 0, 0.9217]], "relaxed_in": "r²SCAN", "starting_structure": "a calculated one from the Open Quantum Materials Database"}, "ground_state": {"method": "r²SCAN", "program": "dft", "energy_above_hull_meV_per_atom": 16, "band_gap_eV": 0.0, "band_gap_with_spin_orbit_eV": 0.0, "magnetic_order": "none"}, "notes_on_the_results": {"notes": ["The valence and conduction bands overlap, by at least 0.17 eV.", "When HSE06 is made self-consistent with spin–orbit coupling, any gap is still under 0.05 eV."]}, "run_times": {"this_property": ["HSE06 single point with band energies (8 atoms, 105 k-points, bands at 6 k-points): 26 s on 16 vCPUs (Intel Xeon).", "HSE06+SOC single point with band energies (8 atoms, 105 k-points, bands at 3 k-points): 4.8 min on 16 vCPUs (Intel Xeon).", "Together these used 83 vCPU-minutes."]}}